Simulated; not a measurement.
{"formula": "Y2Ge2Bi", "space_group": "P4/mbm", "property": "optical response and colour of a metal", "method": {"name": "r²SCAN", "program": "dft", "known_error": "In our tests on 21 metals, its reflectance near 633 nm missed the measured one by 4 percentage points in the median, but by 19 to 28 in copper, TiN and AuAl₂, and in an earlier test by 38 in VN."}, "notes": ["The spectrum is that of independent particles, without local fields or spin–orbit coupling. The free electrons' damping isn't calculated, but taken as 0.1 eV. The transitions between bands are smeared by 0.1 eV, and their lifetimes, which would smooth peaks and dips, are left out.", "A reflectance is a flat surface's at normal incidence, and the colour is that of its mirror reflection in daylight. They and ε are means over polarisations. The film is free-standing and has that mean ε, and the sunlight is AM1.5G. The sphere is far smaller than the wavelength, and a value for a range is a mean over photon energy. The dip is the lowest clear local minimum from 390 to 750 nm, and its place is only rough.", "The lowest plasmon is taken as the first energy at which ε₁ rises through zero with an ε₂ under 2, or under 5 if that zero is sharp. The strongest peak of energy loss can lie far higher. Over 8 eV ε₁ often grazes zero, so the plasmon can be many eV wide, and another zero could have counted. Its energy hasn't been tested against measurement."], "structure": {"cell": {"a": 7.703, "c": 4.092}, "sites": [["Y", "4g", 0.1801, 0.6801, 0], ["Ge", "4h", 0.3849, 0.8849, 0.5], ["Bi", "2b", 0, 0, 0.5]], "relaxed_in": "r²SCAN", "starting_structure": "a calculated one from the Alexandria database"}, "values": {"unscreened_plasma_energy_of_free_electrons_eV": 3.79, "least_unscreened_plasma_energy_over_polarisations_eV": 3.41, "polarisation_of_plasmon_and_onset": "along c", "lowest_plasmon_eV": 15.42, "interband_onset_eV": null, "reflectance_percent": {"450 nm": 47, "550 nm": 56, "633 nm": 51, "650 nm": 51}, "permittivity_at_633_nm": {"ε1": 0.18, "ε2": 19}, "dip_in_reflectance": {"wavelength_nm": 440, "reflectance_percent": 46}, "interband_ε2": {"0.5 eV": 79, "0.75 eV": 60, "1 eV": 37, "1.25 eV": 33, "1.5 eV": 23, "2 eV": 19, "3 eV": 16, "5 eV": 9.3}, "colour_CIELAB": {"L*": 78, "a*": -5, "b*": 6, "C*": 8}, "sunlight_absorbed_by_an_opaque_piece_percent": 41, "daylight_through_a_10_nm_film_percent": 23, "width_of_hyperbolic_range_eV": 0.0, "absorption_of_a_small_sphere_in_water_um2_per_um3": {"400 to 700 nm": 15, "700 to 1350 nm": 6.3}, "mean_interband_ε2_from_800_to_2500_nm": 45}, "ground_state": {"method": "r²SCAN", "program": "dft", "energy_above_hull_meV_per_atom": 133, "magnetic_order": "none"}, "notes_on_the_results": {"notes": ["The free electrons' plasma energy is 3.79 eV (3.4 across c and 4.5 along c). The plasmon is given for light polarised along c, where the crystal conducts best. That polarisation's ε₁ first rises through zero at 1.58 eV, but with an ε₂ of 9.3 that is too damped to count as a plasmon. The lowest zero that is sharp, or has little loss, is the plasmon at 15.42 eV.", "For light polarised along c, the ε₂ of the transitions between bands is already over 1 at 0.3 eV, the lowest energy that is looked at, so no onset is given. A clear window, in which it stays under 1 just above the plasmon, is looked for only where the plasmon lies under 5 eV.", "At 633 nm, by axis, ε is −2.8 + 23i across c and 6.1 + 10i along c. Depending on the polarisation, it reflects 58% across c and 37% along c, a contrast of 21 points.", "The absorption of a small sphere of it in water has no strong, clear peak between 0.5 and 5 eV, but rises to 58 μm² per μm³ by 5 eV. The sphere's plasmon needs ε₁ near −3.5 and a small ε₂.", "From 1.59 eV to 4.87 eV, ε₁ is negative for one polarisation and positive for another, and that is the widest of several such stretches. But to count as hyperbolic it has to be larger in size than ε₂ in both, and no such range is 0.05 eV wide. Within that stretch it comes nearest at 2.30 eV, where ε is −7.6 + 21i across c and 5.1 + 14i along c."]}, "run_times": {"this_property": ["r²SCAN single point with independent-particle optics (10 atoms, 224 k-points, 112-point k-mesh for the optics, 154 bands, k·p interpolation between the k-points): 53 s on 4 vCPUs (AMD EPYC)."]}}